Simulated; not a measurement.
{"formula": "GeTe", "space_group": "Pnma", "property": "electric field gradients and quadrupole couplings", "method": {"name": "r²SCAN+rVV10", "program": "dft", "known_error": "In our tests on 74 crystals, 83 quadrupole couplings of various elements lay typically 10% from the measured ones, and within 25% four times in five, though small ones can be far off."}, "notes": ["The gradients are for atoms at rest. Vzz is the tensor's principal value of largest size. A coupling is the size of eQVzz/h, for the isotope's tabulated quadrupole moment Q (Stone, IAEA, INDC(NDS)-0833, 2021).", "Spin–orbit coupling is left out, which can move the gradients at and beside Te. In our tests it moved some heavy elements' by next to nothing, and Bi's in Bi₂Se₃ by over half.", "The remaining notes are on the crystal's structure and ground state.", "A crystal with this formula and space group has been made, but this one began from another, predicted structure, and needn't have the same arrangement of atoms."], "caution": "Some of these results are doubtful; see the notes after them.", "values": {"sites": {"Ge": {"Vzz_1e21_V_per_m2": 1.04, "asymmetry": 0.83, "Vzz_axis": "towards a neighbouring Te", "isotope": "73Ge", "quadrupole_coupling_size_MHz": 4.95, "highest_NQR_line_MHz": 0.777}, "Te": {"Vzz_1e21_V_per_m2": -4.35, "asymmetry": 0.02}}}, "structure": {"cell": {"a": 11.984, "b": 4.183, "c": 4.262}, "sites": [["Ge", "4c", 0.1356, 0.25, 0.2059], ["Te", "4c", 0.3737, 0.25, 0.2537]], "relaxed_in": "r²SCAN+rVV10", "starting_structure": "a calculated one from the Alexandria database"}, "ground_state": {"method": "r²SCAN+rVV10", "program": "dft", "energy_above_hull_meV_per_atom": 42, "magnetic_order": "none"}, "notes_on_the_results": {"notes": ["By Löwdin's projections, Ge's p orbital along the axis of Vzz holds 0.72 electrons, and the two across it 0.74 each on average. These counts move charge from anions to cations, so they compare only between sites with like neighbours, and to about 0.03 electron. In our tests an imbalance of under 0.2 electron followed the gradient poorly.", "Where the asymmetry is near 1, Vzz's sign and axis say little.", "The remaining notes are on the crystal's structure and ground state.", "The crystal lies 42 meV per atom above another structure of this formula, one from Alexandria in space group R-3m, whose strongest bonds, judged by their lengths, form layers.", "In r²SCAN+rVV10, a gap as narrow as this crystal's is often half the real one, or less."]}, "run_times": {"this_property": ["r²SCAN+rVV10 single point with electric field gradients (8 atoms, 196 k-points): 14 s on 4 vCPUs (AMD EPYC).", "r²SCAN+rVV10 single point (8 atoms, 196 k-points): 18 s on 4 vCPUs (AMD EPYC).", "Together these used 2.1 vCPU-minutes."]}}